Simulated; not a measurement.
{"property": "formation energy and charge levels of a defect in a 2D semiconductor or insulator", "host": "monolayer WSe₂ (2H) under 4% biaxial tension", "formula": "WSe2", "defect": "a vacancy on a site of W", "symbol": "v_W", "series": ["Atoms on a site of W, in monolayer WSe₂ under 4% biaxial tension, with what is put in changing", "v_W in monolayer WSe₂, with the biaxial strain changing"], "method": "Plane-wave PAW DFT in our DFT code, on a free-standing monolayer that repeats only in its plane, with no symmetry and no vibrations. r²SCAN+rVV10 made 91 rough relaxations in a cell of 48 sites at one k-point, from different sites, remade bonds, random moves and net spins, and from the lowest neutral shapes among 120 relaxations in the learned potential PET-MAD and in another. r²SCAN+rVV10 relaxed the lowest few at each charge in the main cell of 108 sites at Γ, and HSE06, which has no dispersion here, relaxed the lowest few of those, and each charge's shape at the next. r²SCAN+rVV10 also tried HSE06's lowest. rev-vdW-DF2 relaxed only r²SCAN+rVV10's lowest, or failing that HSE06's. Each of these three functionals has its own lattice, which is strained and held. Forces were brought under 0.025 eV/Å. The charges from −2 to +2 were tried. The screened hybrid is a single point on HSE06's structure. It is r²SCAN with a share of exact exchange that follows the sheet's calculated screening, from 6% at short range to 100% at long range. Spin–orbit coupling is only in the values that name it, which are single points with any moment along the normal. Each listed charge's lowest state in the main cell was tested by our DFT code's search for lower electronic states. A charged cell is corrected to a lone defect by our own form of the dielectric-slab correction (after Komsa and others, Phys. Rev. X 4, 031044), with r²SCAN+rVV10's static polarisabilities and the far atoms' potentials.", "lab_check_and_known_error": "This kind missed its lab check for levels, sites and ionisation energies, and passed it for the type of doping. The levels were measured by tunnelling in Mo and W dichalcogenides on substrates, while these sheets are free, and are themselves uncertain by 0.1 to 0.35 eV. With spin–orbit shifts added, HSE06's one-electron levels missed 21 measured depths by 0.30 eV on average (14% of the gap, against a mark of 10%), mostly by being shallower, and ordered 87% of clearly different pairs rightly. Its charge transition levels missed 12 by 0.29 eV (15%), the screened hybrid's by 0.27 (14%), and both ordered only 55% rightly. HSE06 had the measured type of doping in 24 of 26 cases, and the site, shape or spin in 10 of 14, some of them measured on thicker crystals, and two hosts' ionisation energies missed by 3% on average. Before doubtful measurements were set aside those were 25 of 29, 10 of 15 and, for three hosts, 6%. No formation energy was checked against a measurement. In r²SCAN+rVV10, and mostly in Mo and W dichalcogenides, a cell about twice as large moved formation energies and levels by 0.02 eV on average (under 1% of the mean energy or gap), though a shallow carrier's can move by 0.2. In that functional VASP repeated 49 formation energies to 0.02 eV on average (0.7% of their mean size), and 99 levels to under 0.01 eV (0.3% of the gap). In 59 cases from across this kind, a search with three times the starts found an HSE06 state that was over 0.1 eV lower (4% of a typical gap) at 10 of 195 charges, by up to 0.85 eV, though at none in a Mo or W dichalcogenide.", "definitions": "A defect counts as named while its guests stay near their sites and no other atom leaves its own by most of a bond. Other defects of the same atoms, such as swaps, weren't searched in full. Charge transition levels are thermodynamic, between the lowest shapes and spins found at each charge, and include the weakly screened energy of charging a sheet in vacuum. Of the band gaps, only the screened hybrid's and G₀W₀'s have that energy too, so a level just beyond another method's edge (a negative depth) can be inside a free sheet's gap. The screened hybrid's depths can be a few tenths of an eV too large, as its gap is mostly wider than G₀W₀'s and lacks spin–orbit coupling. A substrate or a dielectric would narrow the gap, and make donors and acceptors shallower. A carrier spreads over the cell if its mean weight on the outer half of the atoms is over 60% of that on all. A charge that is only such a carrier isn't counted, and a method that doesn't hold a charge has no value for its levels. A defect that is positive at mid-gap acts as a donor, and one that is negative as an acceptor, while a neutral one may still be a deep trap. There two charges are given where a level lies within 0.1 eV, and a neutral defect's spread carrier counts as given up. The screening length is 2π times the in-plane polarisability. One-electron levels are Kohn–Sham eigenvalues above that method's valence band, aligned by the far atoms with no charge correction. They're among the ten bands on either side of the last filled one, less those that spread over the cell. Without spin or spin–orbit coupling each holds two electrons. HSE06's solid reservoirs have r²SCAN+rVV10's cells, which are scaled to its own minimum unless they hold layers, chains or molecules. In a limit that is rich in one of the host's elements, the monolayer sets the other's, and no further compound is considered. A method in which the monolayer is unstable against its elements has no such limits. Heights count from the bent sheet, and nearest atoms are in Å from the defect's middle, with z along the normal. Moments are Hirshfeld's. A small v is a vacancy.", "notes": ["v_W(+1) has another spin within 0.05 eV in HSE06, so its spin is undecided.", "v_W(-2) has another spin within 0.05 eV in HSE06, so its spin is undecided.", "In r²SCAN+rVV10 the level to the charge +2 lies well inside the valence band, and isn't listed."], "host_values": {"lattice_constants_Å": {"HSE06": [3.419], "r²SCAN+rVV10": [3.431], "rev-vdW-DF2": [3.437]}, "bonds_in_HSE06_Å": {"W–Se": [2.55]}, "band_gap_eV": {"HSE06": 1.49, "screened hybrid": 1.95, "r²SCAN+rVV10": 1.12, "rev-vdW-DF2": 1.09, "r²SCAN+rVV10 with spin–orbit coupling": 0.96}, "valence_band_from_the_vacuum_eV": {"HSE06": -5.59, "screened hybrid": -5.85, "r²SCAN+rVV10": -5.4, "rev-vdW-DF2": -5.42, "r²SCAN+rVV10 with spin–orbit coupling": -5.26}, "static_screening_length_in_r²SCAN+rVV10_Å": 47.7, "formation_energy_eV_per_formula_unit": {"HSE06": -1.8, "r²SCAN+rVV10": -1.48, "rev-vdW-DF2": -1.35}}, "formation_energy_when_neutral_eV": {"from bcc W": {"HSE06": 5.19, "r²SCAN+rVV10": 4.7, "rev-vdW-DF2": 4.49}, "W-rich": {"HSE06": 5.19, "r²SCAN+rVV10": 4.7, "rev-vdW-DF2": 4.49}, "Se-rich": {"HSE06": 3.38, "r²SCAN+rVV10": 3.22, "rev-vdW-DF2": 3.13}}, "charge_with_the_Fermi_level_at_mid_gap": {"HSE06": "0", "screened hybrid": "0", "r²SCAN+rVV10": "0", "rev-vdW-DF2": "0"}, "charges_stable_within_the_gap": {"HSE06": [0, -1], "screened hybrid": [1, 0, -1]}, "charge_transition_levels": [{"transition": "(+1/0)", "from_the_vacuum_eV": {"HSE06": -5.6, "screened hybrid": -5.63, "r²SCAN+rVV10": -5.62, "rev-vdW-DF2": -5.64, "r²SCAN+rVV10 with spin–orbit coupling": -5.56}, "above_the_valence_band_eV": {"HSE06": 0.0, "screened hybrid": 0.22, "r²SCAN+rVV10": -0.21, "rev-vdW-DF2": -0.22, "r²SCAN+rVV10 with spin–orbit coupling": -0.3}, "below_the_conduction_band_eV": {"HSE06": 1.49, "screened hybrid": 1.74, "r²SCAN+rVV10": 1.33, "rev-vdW-DF2": 1.31, "r²SCAN+rVV10 with spin–orbit coupling": 1.26}}, {"transition": "(0/-1)", "from_the_vacuum_eV": {"HSE06": -4.61, "screened hybrid": -4.63, "r²SCAN+rVV10": -4.63, "rev-vdW-DF2": -4.6, "r²SCAN+rVV10 with spin–orbit coupling": -4.62}, "above_the_valence_band_eV": {"HSE06": 0.98, "screened hybrid": 1.22, "r²SCAN+rVV10": 0.77, "rev-vdW-DF2": 0.82, "r²SCAN+rVV10 with spin–orbit coupling": 0.65}, "below_the_conduction_band_eV": {"HSE06": 0.5, "screened hybrid": 0.74, "r²SCAN+rVV10": 0.34, "rev-vdW-DF2": 0.27, "r²SCAN+rVV10 with spin–orbit coupling": 0.32}}, {"transition": "(-1/-2)", "from_the_vacuum_eV": {"HSE06": -3.85, "screened hybrid": -3.87, "r²SCAN+rVV10": -3.88, "rev-vdW-DF2": -3.83, "r²SCAN+rVV10 with spin–orbit coupling": -3.83}, "above_the_valence_band_eV": {"HSE06": 1.74, "screened hybrid": 1.98, "r²SCAN+rVV10": 1.52, "rev-vdW-DF2": 1.59, "r²SCAN+rVV10 with spin–orbit coupling": 1.43}, "below_the_conduction_band_eV": {"HSE06": -0.25, "screened hybrid": -0.02, "r²SCAN+rVV10": -0.41, "rev-vdW-DF2": -0.5, "r²SCAN+rVV10 with spin–orbit coupling": -0.47}}], "agreement_of_the_methods": "HSE06, r²SCAN+rVV10 and rev-vdW-DF2 agree on the sign of the formation energy from the elements, and span 0.70 eV, or 13% of the largest. HSE06, screened hybrid, r²SCAN+rVV10 and rev-vdW-DF2 agree on its charge at mid-gap. From the vacuum, the 4 functionals' (+1/0) levels span 0.04 eV, or 3% of HSE06's gap. From the vacuum, the 4 functionals' (0/-1) levels span 0.03 eV, or 2% of HSE06's gap. From the vacuum, the 4 functionals' (-1/-2) levels span 0.05 eV, or 3% of HSE06's gap.", "states": [{"charge": 1, "method": "HSE06", "net_spin_μB": 1, "structure": "A site of W is empty, and around it Se–Se is 2.96, 3.21 (×2), 3.69 (×2), 3.72 (×2) and 3.79 (×2) Å, against 3.23 and 3.42 Å in the perfect sheet.", "largest_moments_μB": ["Se 0.46", "Se 0.45"], "one_electron_levels_in_the_gap_eV": {"HSE06": ["0.69: up, empty, 66% on W, 34% on Se", "0.79: up, empty, 59% on W, 41% on Se", "1.18: up, empty, 66% on W, 34% on Se", "0.60: down, empty, 67% on W, 33% on Se", "0.81: down, empty, 92% on Se, 8% on W", "0.87: down, empty, 58% on W, 42% on Se", "1.22: down, empty, 66% on W, 34% on Se"], "r²SCAN+rVV10 with spin–orbit coupling": ["0.14: empty", "0.21 (×2): empty", "0.39 (×2): empty", "0.67 (×2): empty"]}, "charge_correction_eV": 0.65, "nearest_atoms": ["Se 0.02 2.10 1.48", "Se -0.02 2.10 -1.48", "Se -1.84 -1.11 -1.55", "Se 1.84 -1.11 1.55", "Se 1.95 -1.05 -1.66", "Se -1.95 -1.05 1.66", "W 1.85 -3.01 0.03", "W -1.85 -3.01 -0.03", "W 3.55 -0.10 -0.10", "W -3.55 -0.10 0.10", "W -1.74 3.15 0.02", "W 1.74 3.15 -0.02"], "next_states_found": [{"higher_by_eV": {"HSE06": 0.04}, "net_spin_μB": 1, "structure": "A site of W is empty, and around it Se–Se is 2.97 (×2), 3.23, 3.63 (×2) and 3.73 (×4) Å, against 3.23 and 3.42 Å in the perfect sheet. Its moments are opposed (a broken-symmetry state), so this isn't a true gap between multiplets."}, {"higher_by_eV": {"HSE06": 0.05}, "net_spin_μB": 3, "structure": "A site of W is empty, and around it Se–Se is 2.96 (×2), 3.23, 3.59 (×2) and 3.72 (×4) Å, against 3.23 and 3.42 Å in the perfect sheet."}]}, {"charge": 0, "method": "HSE06", "net_spin_μB": 0, "structure": "A site of W is empty, and around it Se–Se is 3.22 (×3) and 3.78 (×6) Å, against 3.23 and 3.42 Å in the perfect sheet.", "one_electron_levels_in_the_gap_eV": {"HSE06": ["0.01 (×2): filled, 68% on Se, 32% on W", "0.93 (×2): empty, 58% on W, 42% on Se", "1.37: empty, 70% on W, 30% on Se"], "r²SCAN+rVV10 with spin–orbit coupling": ["0.36 (×2): empty", "0.51 (×2): empty", "0.82 (×2): empty"]}, "nearest_atoms": ["Se 1.85 -1.14 1.61", "Se -1.92 -1.03 1.60", "Se 0.06 2.18 1.61", "Se 1.92 -1.04 -1.61", "Se -1.86 -1.15 -1.61", "Se -0.06 2.18 -1.61", "W -3.54 -0.10 0.05", "W -1.68 3.11 -0.06", "W 1.86 -3.01 0.05", "W 3.54 -0.10 -0.05", "W 1.68 3.11 0.05", "W -1.86 -3.01 -0.06"], "next_states_found": [{"higher_by_eV": {"HSE06": 0.14}, "net_spin_μB": 2, "structure": "A site of W is empty, and around it Se–Se is 2.94, 3.24 (×2), 3.63, 3.67, 3.69, 3.72, 3.81 and 3.85 Å, against 3.23 and 3.42 Å in the perfect sheet."}, {"higher_by_eV": {"HSE06": 0.21}, "net_spin_μB": 4, "structure": "A site of W is empty, and around it Se–Se is 3.01, 3.08 (×2), 3.62 (×4) and 3.67 (×2) Å, against 3.23 and 3.42 Å in the perfect sheet."}]}, {"charge": -1, "method": "HSE06", "net_spin_μB": 1, "structure": "A site of W is empty, and around it Se–Se is 3.25 (×3), 3.78 (×4) and 3.83 (×2) Å, against 3.23 and 3.42 Å in the perfect sheet.", "largest_moments_μB": ["W 0.33", "W 0.32", "W 0.20", "W 0.19"], "one_electron_levels_in_the_gap_eV": {"HSE06": ["0.15: up, filled, 87% on Se, 13% on W", "0.31: up, filled, 88% on Se, 12% on W", "0.39: up, filled, 63% on W, 37% on Se", "1.00: up, empty, 63% on W, 37% on Se", "1.39: up, empty, 68% on W, 32% on Se", "0.17: down, filled, 85% on Se, 15% on W", "0.25: down, filled, 92% on Se, 8% on W", "1.08: down, empty, 63% on W, 37% on Se", "1.22: down, empty, 69% on W, 31% on Se"], "r²SCAN+rVV10 with spin–orbit coupling": ["0.05: filled", "0.09: filled", "0.17 (×2): filled", "0.25: filled", "0.55 (×2): empty", "0.71: empty", "0.88: empty"]}, "charge_correction_eV": 0.73, "nearest_atoms": ["Se 1.86 -1.05 -1.56", "Se -1.86 -1.05 1.56", "Se 0.03 2.22 1.62", "Se -0.03 2.22 -1.62", "Se -1.91 -1.12 -1.68", "Se 1.92 -1.12 1.69", "W -3.51 -0.13 -0.03", "W -1.81 -3.01 -0.03", "W 3.51 -0.13 0.03", "W 1.81 -3.01 0.03", "W -1.67 3.13 -0.06", "W 1.67 3.13 0.06"], "next_states_found": [{"higher_by_eV": {"HSE06": 0.05}, "net_spin_μB": 1, "structure": "A site of W is empty, and around it Se–Se is 2.32, 3.23 (×2), 3.46 (×4) and 3.86 (×2) Å, against 3.23 and 3.42 Å in the perfect sheet. Of the host's atoms, these have drawn together: Se–Se from 3.23 to 2.32 Å. Its moments are opposed (a broken-symmetry state), so this isn't a true gap between multiplets."}, {"higher_by_eV": {"HSE06": 0.06}, "net_spin_μB": 3, "structure": "A site of W is empty, and around it Se–Se is 2.93, 3.24 (×2), 3.65 (×4) and 3.84 (×2) Å, against 3.23 and 3.42 Å in the perfect sheet."}]}, {"charge": -2, "method": "HSE06", "net_spin_μB": 2, "structure": "A site of W is empty, and around it Se–Se is 3.25 (×3) and 3.82 (×6) Å, against 3.23 and 3.42 Å in the perfect sheet.", "largest_moments_μB": ["W 0.33", "W 0.33", "W 0.33", "W 0.33", "W 0.33", "W 0.32"], "one_electron_levels_in_the_gap_eV": {"HSE06": ["0.39 (×2): up, filled, 92% on Se, 8% on W", "0.57 (×2): up, filled, 66% on W, 34% on Se", "1.39: up, empty, 65% on W, 35% on Se", "1.45: up, empty, 83% on W, 17% on Se", "0.37 (×2): down, filled, 93% on Se, 8% on W", "1.44 (×2): down, empty, 69% on W, 31% on Se"], "r²SCAN+rVV10 with spin–orbit coupling": ["0.28 (×5): filled", "0.49: filled", "0.80: empty", "0.93 (×2): empty"]}, "charge_correction_eV": 2.85, "nearest_atoms": ["Se 0.00 2.20 -1.62", "Se -1.91 -1.10 1.62", "Se 1.91 -1.10 1.62", "Se 1.91 -1.10 -1.62", "Se 0.00 2.21 1.63", "Se -1.91 -1.10 -1.62", "W -3.52 -0.11 0.00", "W -1.67 3.11 0.00", "W 1.86 -3.00 0.00", "W 3.52 -0.11 0.00", "W 1.67 3.11 0.00", "W -1.86 -3.00 0.00"], "next_states_found": [{"higher_by_eV": {"HSE06": 0.04}, "net_spin_μB": 0, "structure": "A site of W is empty, and around it Se–Se is 3.24 (×2), 3.25 and 3.80 (×6) Å, against 3.23 and 3.42 Å in the perfect sheet. Its moments are opposed (a broken-symmetry state), so this isn't a true gap between multiplets."}, {"higher_by_eV": {"HSE06": 0.21}, "net_spin_μB": 0, "structure": "A site of W is empty, and around it Se–Se is 3.19, 3.25 (×2), 3.74 (×3), 3.75 and 3.83 (×2) Å, against 3.23 and 3.42 Å in the perfect sheet."}]}], "lowest_neutral_shapes_of_the_search": [{"method": "r²SCAN+rVV10, roughly, in the small cell", "above_the_lowest_eV": 0.0, "net_spin_μB": 0, "structure": "A site of W is empty, and around it Se–Se is 3.20 (×2), 3.25, 3.64 (×2) and 3.69 (×4) Å, against 3.24 and 3.43 Å in the perfect sheet."}, {"method": "r²SCAN+rVV10, roughly, in the small cell", "above_the_lowest_eV": 0.31, "net_spin_μB": 0, "structure": "A site of W is empty, and around it Se–Se is 2.34, 3.20, 3.24, 3.36 (×2), 3.41 (×2) and 3.75 (×2) Å, against 3.24 and 3.43 Å in the perfect sheet. Of the host's atoms, these have drawn together: Se–Se from 3.24 to 2.34 Å."}, {"method": "r²SCAN+rVV10, roughly, in the small cell", "above_the_lowest_eV": 0.52, "net_spin_μB": 6, "structure": "A site of W is empty, and around it Se–Se is 2.90 (×3) and 3.52 (×6) Å, against 3.24 and 3.43 Å in the perfect sheet."}, {"method": "r²SCAN+rVV10, roughly, in the small cell", "above_the_lowest_eV": 0.58, "net_spin_μB": 0, "structure": "One Se lies 0.36 Å along the normal and 1.23 Å sideways from a site of W, with 1 Se at 2.34 Å and 2 W at 2.59 Å. From it, that site's other neighbours are 4 Se at 3.31 (×2) and 3.46 (×2) Å. A site of Se is empty, and around it W–W is 3.46 Å, against 3.43 Å in the perfect sheet. Those two sites are 2.56 Å apart."}], "run_times": ["r²SCAN+rVV10 single point in our DFT code (48 atoms): 34 s on 4 vCPUs (Intel Xeon).", "r²SCAN+rVV10 rough relaxations of the search, up to eight in turn, in our DFT code, 25 runs (47 atoms): 75 to 2,211 s each on 4 vCPUs (AMD EPYC, Intel Xeon).", "relaxations with a learned potential, and not DFT (47 atoms): 11 s on one shared H100.", "relaxations with the learned potential PET-MAD, and not DFT (47 atoms): 54 s on 16 vCPUs (Intel Xeon).", "r²SCAN+rVV10 single point in our DFT code, 6 runs (107 to 108 atoms): 74 to 187 s each on 16 vCPUs (AMD EPYC, Intel Xeon, Intel Xeon 6975P-C).", "r²SCAN+rVV10 relaxation in our DFT code, 23 runs (107 atoms): 92 to 730 s each on 16 vCPUs (AMD EPYC, AMD EPYC 9755, Intel Xeon).", "HSE06 single point in our DFT code (108 atoms): 291 s on 16 vCPUs (AMD EPYC 9755).", "HSE06 relaxation in our DFT code, 22 runs (107 atoms): 221 to 3,544 s each on 16 vCPUs (AMD EPYC, AMD EPYC 9R45, Intel Xeon, Intel Xeon 6975P-C).", "HSE06 search for a lower electronic state in our DFT code, 2 runs (107 atoms): 44 to 67 s each on one H100.", "r²SCAN+rVV10 search for a lower electronic state in our DFT code, 5 runs (107 atoms): 274 to 1,347 s each on 16 vCPUs (AMD EPYC, Intel Xeon).", "screened hybrid single point in our DFT code (108 atoms): 25 s on one H100.", "screened hybrid single point with a search for a lower electronic state in our DFT code, 4 runs (107 atoms): 52 to 137 s each on one H100.", "rev-vdW-DF2 single point in our DFT code (108 atoms): 64 s on 16 vCPUs (Intel Xeon).", "rev-vdW-DF2 relaxation with a search for a lower electronic state in our DFT code, 4 runs (107 atoms): 185 to 1,458 s each on 16 vCPUs (AMD EPYC, Intel Xeon).", "r²SCAN+rVV10 spin–orbit single point in our DFT code (108 atoms): 15 s on one H100.", "r²SCAN+rVV10 spin–orbit single point with a search for a lower electronic state in our DFT code, 4 runs (107 atoms): 21 to 228 s each on one H100.", "HSE06 search for a lower electronic state in our DFT code, 3 runs (107 atoms): 837 to 1,612 s each on 32 vCPUs (AMD EPYC, Intel Xeon)."]}